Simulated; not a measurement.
{"formula": "K3Y2NpTe6", "space_group": "C2/m", "property": "effective masses", "method": {"name": "r²SCAN+rVV10 without spin–orbit coupling or phonons, as the bare bands' conductivity masses, averaged over each edge's carriers at 300 K", "program": "The DFT code and BoltzTraP2 26.3.1", "known_error": "We have no test on magnets or on f bands, whose masses depend strongly on the functional."}, "notes": ["A carrier's mass is the harmonic mean over directions.", "The distance to the next band is the least at one k-point, among the states within 0.1 eV of the edge.", "A density-of-states mass is that of one band with both spins which would hold as many carriers.", "The moments are held in their order, which a real crystal may have lost at 300 K. Another order, even of nearly the same energy, can halve or double a heavy mass.", "In reality an actinide's 5f bands are much changed by spin–orbit coupling and by correlation, which are left out, so the figures for any edge that is made of them are only a rough guide.", "Coordinates of k are in the reciprocal axes of the conventional cell.", "The remaining notes are on the crystal's structure and ground state.", "A partly filled 5f shell has several states in r²SCAN, and a calculation can end in one that is up to 0.1 eV per atom above the lowest, with another gap and another ranking of the magnetic orders.", "The ground state's moments on neptunium are the spins alone, without the orbital moments that spin–orbit coupling brings. The real moments on neptunium, and their order, may be quite different, or they may vanish.", "With moments on an open 5f shell, the gap in r²SCAN+rVV10 was typically one to two thirds of HSE06's in our tests, both without spin–orbit coupling, which may narrow them.", "With spin–orbit coupling a gap in r²SCAN+rVV10 is usually too narrow, so it needn't be nearer the real one than the gap without.", "r²SCAN+rVV10 can choose the wrong magnetic order, or give one to a crystal that really has none."], "caution": "Some of these results are doubtful; see the notes after them.", "structure": {"cell": {"a": 7.815, "b": 13.497, "c": 8.502, "beta": 107.73}, "sites": [["K", "2a", 0, 0, 0], ["K", "4g", 0, 0.3352, 0], ["Y", "4h", 0, 0.1667, 0.5], ["Np", "2d", 0, 0.5, 0.5], ["Te", "4i", 0.2311, 0, 0.7129], ["Te", "8j", 0.2415, 0.3305, 0.7138]], "relaxed_in": "r²SCAN+rVV10", "starting_structure": "a calculated one from the Alexandria database"}, "values": {"electron_mass_mₑ": 0.51, "electron_masses_by_direction_mₑ": {"at 2° from a": 0.4, "along b": 0.5, "at 2° from the normal to the ab plane": 0.77}, "electron_density_of_states_mass_mₑ": 0.91, "effective_density_of_conduction_states_at_300_K_per_cm3": 2.2e+19, "conduction_bottom_at": "zone-boundary point k = (0.5, 0.5, −0.5)", "distance_to_the_next_conduction_band_of_its_spin_eV": 0.15, "distance_to_the_conduction_bottom_of_the_other_spin_eV": 0.15, "hole_mass_mₑ": 0.87, "hole_masses_by_direction_mₑ": {"at 5° from a": 0.48, "along b": 0.94, "at 5° from the normal to the ab plane": 3.0}, "hole_density_of_states_mass_mₑ": 0.58, "effective_density_of_valence_states_at_300_K_per_cm3": 1.1e+19, "valence_top_at": "Γ", "distance_to_the_next_valence_band_of_its_spin_eV": 0.2, "distance_to_the_valence_top_of_the_other_spin_eV": 0.64}, "ground_state": {"method": "r²SCAN+rVV10", "program": "dft", "energy_above_hull_meV_per_atom": 0, "magnetic_order": "ferromagnetic", "kind_of_order_is_decided_in_this_method": false}, "notes_on_the_results": {"notes": ["Spin–orbit coupling, which is left out, takes much of r²SCAN+rVV10's gap, so the real masses may be far from these, and even several times lighter.", "HSE06 puts the conduction bottom at zone-boundary point k = (0, 1, 0), so the electrons' masses may differ from these.", "The remaining notes are on the crystal's structure and ground state.", "The magnetic order is undecided, since the lowest states are too close to rank with confidence.", "The gap depends on the order: in r²SCAN+rVV10 and on the same k-points, another state, with opposed spins and no net moment, has a gap that is 0.20 eV wider."]}, "run_times": {"this_property": ["r²SCAN+rVV10 single point with band energies, 6 runs (12 atoms, 120 k-points, spin-polarised): from 2.8 min (bands at 133 k-points) to 6.2 min (bands at 320 k-points) on 16 vCPUs (Intel Xeon), summing to 26 min.", "BoltzTraP2, band interpolation and Boltzmann transport (12 atoms, 10 bands, 688 irreducible k-points): 34 s on 4 vCPUs (AMD EPYC).", "Together these used 7.0 vCPU-hours."]}}